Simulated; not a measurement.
{"formula": "KCr(CO3)2", "space_group": "R-3", "property": "effective masses", "method": {"name": "r²SCAN+U without spin–orbit coupling or phonons, as the bare bands' conductivity masses, averaged over each edge's carriers at 300 K", "program": "The DFT code and BoltzTraP2 26.3.1"}, "notes": ["A carrier's mass is the harmonic mean over directions.", "The distance to the next band is the least at one k-point, among the states within 0.1 eV of the edge.", "A density-of-states mass is that of one band with both spins which would hold as many carriers.", "The moments are held in their order, which a real crystal may have lost at 300 K. Another order, even of nearly the same energy, can halve or double a heavy mass.", "Values are capped at 50 mₑ. A heavier mass is only rough, and the interpolation's noise can make it far too light.", "These masses can depend strongly on the U, and with the same U two codes differed by a quarter in one of our tests. Real carriers in such a crystal may hop as small polarons, which are left out.", "Coordinates of k are in the reciprocal axes of the conventional cell.", "The remaining notes are on the crystal's structure and ground state.", "In our tests on oxides, the gap in r²SCAN with a U missed measured ones by 0.5 eV on average, and was about as often too wide as too narrow.", "r²SCAN+U can choose the wrong magnetic order, or give one to a crystal that really has none."], "caution": "Some of these results are doubtful; see the notes after them.", "values": {"electron_mass_mₑ": 4.2, "electron_masses_by_direction_mₑ": {"in the ab plane": 2.8, "along c": "over 50"}, "electron_density_of_states_mass_mₑ": 7.5, "effective_density_of_conduction_states_at_300_K_per_cm3": 5.1e+20, "conduction_bottom_at": "zone-boundary point k = (0, 0.5, 1)", "distance_to_the_next_conduction_band_of_its_spin_eV": 0.33, "distance_to_the_conduction_bottom_of_the_other_spin_eV": 0.69, "hole_mass_mₑ": 6.2, "hole_masses_by_direction_mₑ": {"in the ab plane": 4.5, "along c": 23}, "hole_density_of_states_mass_mₑ": 13, "effective_density_of_valence_states_at_300_K_per_cm3": 1.2e+21, "valence_top_at": "near k = (0.5, −0.2, 1)", "distance_to_the_next_valence_band_of_its_spin_eV": 0.0, "distance_to_the_valence_top_of_the_other_spin_eV": 0.49}, "structure": {"cell": {"a": 4.78, "c": 18.161}, "sites": [["K", "3a", 0, 0, 0], ["Cr", "3b", 0, 0, 0.5], ["C", "6c", 0, 0, 0.2272], ["O", "18f", 0.0442, 0.4252, 0.896]], "relaxed_in": "r²SCAN+U (U = 1 eV on Cr)", "starting_structure": "a calculated one, made by putting other elements into a structure from the Materials Project or the Crystallography Open Database and relaxing it with the learned potential PET-OMat"}, "ground_state": {"method": "r²SCAN+U", "program": "dft", "energy_above_hull_meV_per_atom": 0, "magnetic_order": "ferromagnetic", "kind_of_order_is_decided_in_this_method": false}, "notes_on_the_results": {"notes": ["Electrons, whose edge lies at the zone-boundary point k = (0, 0.5, 1): 2.84 mₑ in the ab plane and 78 along c, with a harmonic mean of 4.19. Their density-of-states mass, that of one band with both spins which would hold as many carriers as all their valleys do, is 7.47 mₑ. At the edge's own wavevector, the next band of its spin lies 0.69 eV higher. Among the states within 0.1 eV of the edge, that vertical distance falls to about 0.33 eV. The other spin's edge lies about 0.69 eV higher.", "The remaining notes are on the crystal's structure and ground state.", "The magnetic order is undecided, since the lowest states are too close to rank with confidence."], "on_the_method": {"known_error": "We have no test on magnets or on bands as narrow as its electrons' and holes', whose masses depend strongly on the functional and the U, and whose real carriers often hop as small polarons."}}, "run_times": {"this_property": ["r²SCAN+U single point with band energies, 6 runs (10 atoms, 400 k-points, spin-polarised): from 7 s (bands at 166 k-points) to 34 s (bands at 320 k-points) on 16 vCPUs, summing to 96 s.", "BoltzTraP2, band interpolation and Boltzmann transport (10 atoms, 6 bands, 515 irreducible k-points): 9 s on 4 vCPUs (AMD EPYC).", "Together these used 26 vCPU-minutes."]}}